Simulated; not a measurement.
{"material": "R-3c AlF₃(01-12) on R-3c GaF₃(01-12)", "family": "junctions of semiconductors and insulators", "design": {"substrate": "GaF3", "film": "AlF3", "fit": 1}, "method": "One abrupt interface between two stoichiometric slabs in vacuum, at 0 K, with the film strained to the substrate. Indices are on the axes of each space group's standard setting. Each crystal was relaxed beforehand in r²SCAN+rVV10 in VASP. The learned potential PET-MAD ranked its faces and endings, and with D3 chose the arrangement, and but for magnetic metals and some other magnets set the film's thinning and inner displacements and each slab's far face, which DFT holds as they are. r²SCAN+rVV10 in our DFT code (PAW, 480 eV, dipole correction) relaxed up to 6 Å on each side of the interface, and the same atoms of each slab alone, for up to three pairs of endings. The values are those of the pair with the highest work of separation less the cost of its two cuts, which is the potential's less what the bare slabs gain in DFT. Band edges are those of the unstrained bulk crystals in HSE06, plus any spin–orbit shift from r²SCAN in VASP, lined up by the atoms' potentials in each slab's middle, and followed to the interface along any field there.", "check_against_measurements": {"summary": "The valence offsets were compared with published measurements on 103 pairs, whatever face was measured, and the conduction offsets on 40, many of them derived from measured gaps. They were 0.91 and 0.93 eV off (root mean square). Half of the valence offsets were within 0.38 eV, but 19 missed by over 1 eV, and the worst by 3.9 eV. Sorted afterwards, those with a face that is said to be made neutral by a partly filled plane, or with a warning of a field, did no better than predicting no change, and those with a gap of over 6 eV were about 1.2 eV off. The work and the dipole are unchecked. About a fifth of the library was added after this comparison: most of its magnets, ordered alloys and semimetals, every crystal of over 24 atoms, and those with Pr, Nd or a noble gas.", "properties": {"valence offset": {"bar": "missed, with a mean error in a change of 0.92 eV, against a bar of 0.35 and 1.76 for predicting no change", "least_change_taken_as_resolved": "0.95 eV"}, "conduction offset": {"bar": "missed, with a mean error in a change of 0.70 eV, against a bar of 0.35 and 1.42 for predicting no change", "least_change_taken_as_resolved": "0.95 eV"}}}, "known_limit": "Our DFT code often warns that a k-mesh, which is shifted off Γ, lacks the crystal's symmetry. For 107 bulk crystals with that warning, the HSE06 gaps were within 0.1 eV of VASP's. Its effect on the slabs is untested.", "warnings": ["Nothing tests how far the two crystals would react in time, or whether this interface could be grown. Other faces, endings or oxygen contents can give very different values."], "caution": "Some of these results are doubtful; see the notes after them.", "substrate": {"formula": "GaF3", "space_group": "R-3c", "lattice_lengths_A": [4.829, 4.829, 13.186], "face": "(01-12)", "cells_in_the_ending": 1, "outer_planes_before_relaxing": "F, F₂ at 1.3 Å, Ga₂ at 1.8 Å, F₂ at 2.2 Å (the cut goes through a plane of F₂, and leaves it partly filled, with F)", "on_the_relaxed_bare_face": "each element's outermost atom lies at a depth of 0.0 Å for F and 1.6 Å for Ga", "hse06_gap_eV": 7.76, "r2scan_rvv10_gap_without_spin_orbit_coupling_eV": 6.19, "spin_orbit_coupling_included": true, "bare_ionisation_energy_eV": 13.35, "bare_electron_affinity_eV": 5.59}, "film": {"formula": "AlF3", "space_group": "R-3c", "lattice_lengths_A": [4.795, 4.795, 12.48], "face": "(01-12)", "cells_in_the_ending": 1, "outer_planes_before_relaxing": "F, F₂ at 1.4 Å, Al₂ at 1.7 Å, F₂ at 2.1 Å (the cut goes through a plane of F₂, and leaves it partly filled, with F)", "on_the_relaxed_bare_face": "each element's outermost atom lies at a depth of 0.0 Å for F and 1.6 Å for Al", "note": "The lattice lengths are the unstrained crystal's, and the bare levels the strained film's.", "hse06_gap_eV": 10.75, "r2scan_rvv10_gap_without_spin_orbit_coupling_eV": 9.22, "spin_orbit_coupling_included": false, "bare_ionisation_energy_eV": 13.52, "bare_electron_affinity_eV": 2.77}, "fit": "1 cell of AlF₃(01-12) on 1 of GaF₃(01-12), with [2-1-10] along [2-1-10], in 25.1 Å² and 96 atoms; the film is strained by +4.2% and +0.7% in the plane and +0.1% along its normal", "values": {"valence_offset_eV": 0.22, "conduction_offset_eV": 3.2, "work_of_separation_J_per_m2": 2.1, "shortest_distance_across_A": 1.8, "interface_dipole_eV": 0.38, "alignment": "staggered (type II), with the lower conduction edge in GaF₃ and the higher valence edge in AlF₃"}, "standard_errors": {}, "definitions": {"valence_offset_eV": "The film's valence edge less the substrate's.", "conduction_offset_eV": "The film's conduction edge less the substrate's.", "work_of_separation_J_per_m2": "The energy to part the interface into two relaxed slabs, with the film still strained.", "shortest_distance_across_A": "The shortest distance between an atom of the substrate and one of the film.", "interface_dipole_eV": "How far joining raises the film's levels against the substrate's, from where a common vacuum level puts them."}, "search": ["the learned potential PET-MAD, with D3's dispersion, relaxed 32 placings, and has a work of separation of 2.09 J/m² for this one", "GaF₃ ends, before relaxing and in one cell of its face, in F, F₂ at 1.3 Å, Ga₂ at 1.8 Å, F₂ at 2.2 Å (the cut goes through a plane of F₂, and leaves it partly filled, with F)", "AlF₃ ends, before relaxing and in one cell of its face, in F, F₂ at 1.4 Å, Al₂ at 1.7 Å, F₂ at 2.1 Å (the cut goes through a plane of F₂, and leaves it partly filled, with F)"], "other_endings": [], "bonding": "shortest distance across 1.80 Å (Al–F, the film's atom first); contacts within 1.17 times their covalent radii and 0.7 Å of both atoms' shortest: Al–F 4.0 per nm² at 1.80 Å, F–Ga 4.0 per nm² at 1.88 Å", "structure": {"cell_A": [[4.829, 0.0, 0.0], [0.0, 5.205, 0.0], [0.0, 0.0, 56.0]], "symbols": "F F F Ga Ga F F F F F F Ga Ga F F F F F F Ga Ga F F F F F F Ga Ga F F F F F F Ga Ga F F F F F F Ga Ga F F F F F F Al Al F F F F F F Al Al F F F F F F Al Al F F F F F F Al Al F F F F F F Al Al F F F F F F Al Al F F F", "substrate_atoms": 48, "positions_from_the_learned_potential_A": [[1.8, 4.51, 6.95], [4.04, 0.24, 8.23], [3.49, 2.79, 8.17], [2.46, 4.38, 8.56], [4.83, 1.75, 8.9], [0.97, 3.29, 9.18], [1.56, 0.81, 9.17], [4.11, 1.61, 10.59], [3.03, 4.22, 10.43], [1.52, 2.46, 11.79], [0.89, 5.07, 11.79], [0.01, 1.45, 12.31], [2.43, 4.06, 12.23], [3.29, 0.45, 12.75], [3.95, 3.06, 12.75], [1.76, 3.87, 14.04], [0.66, 1.27, 14.04], [3.95, 4.69, 15.32], [3.29, 2.08, 15.32], [2.41, 3.69, 15.8], [0.0, 1.09, 15.8], [0.88, 2.69, 16.28], [1.54, 0.09, 16.28], [4.17, 0.91, 17.57], [3.07, 3.51, 17.57], [1.54, 1.72, 18.85], [0.88, 4.32, 18.85], [0.0, 0.72, 19.33], [2.41, 3.33, 19.33], [3.29, 4.93, 19.81], [3.95, 2.33, 19.81], [1.76, 3.15, 21.1], [0.66, 0.54, 21.1], [3.95, 3.96, 22.38], [3.29, 1.36, 22.38], [2.41, 2.96, 22.85], [0.0, 0.36, 22.85], [0.89, 1.96, 23.35], [1.53, 4.56, 23.35], [4.19, 0.19, 24.63], [3.06, 2.79, 24.63], [1.54, 1.01, 25.97], [0.88, 3.62, 25.97], [4.82, 0.02, 26.39], [2.43, 2.62, 26.39], [3.29, 4.23, 26.87], [3.96, 1.63, 26.86], [0.54, 5.06, 28.2], [0.44, 4.14, 49.05], [3.41, 2.96, 47.64], [3.62, 0.42, 47.66], [4.79, 4.19, 47.45], [2.41, 1.6, 47.11], [1.26, 0.26, 47.01], [1.05, 2.72, 46.99], [2.92, 1.62, 45.46], [4.4, 4.23, 45.6], [1.02, 0.58, 44.12], [1.39, 3.17, 44.12], [2.41, 1.7, 43.75], [4.82, 4.3, 43.83], [3.82, 2.81, 43.46], [3.42, 0.2, 43.47], [0.46, 4.41, 42.06], [1.95, 1.81, 42.05], [3.42, 3.39, 40.65], [3.82, 0.8, 40.65], [4.82, 4.51, 40.33], [2.41, 1.9, 40.32], [1.4, 0.41, 40.0], [1.0, 3.01, 40.01], [2.87, 2.01, 38.6], [4.37, 4.61, 38.59], [1.01, 0.99, 37.19], [1.4, 3.61, 37.19], [2.41, 2.11, 36.87], [4.82, 4.71, 36.87], [3.82, 3.22, 36.54], [3.42, 0.61, 36.55], [0.46, 4.82, 35.14], [1.95, 2.22, 35.13], [3.47, 3.73, 33.73], [3.77, 1.12, 33.73], [4.83, 4.88, 33.39], [2.42, 2.28, 33.39], [1.36, 0.83, 33.08], [1.05, 3.43, 33.08], [2.88, 2.33, 31.66], [4.36, 4.94, 31.66], [1.06, 1.23, 30.28], [1.35, 3.83, 30.28], [2.41, 2.39, 29.91], [0.01, 5.0, 29.91], [3.77, 3.56, 29.59], [3.48, 0.95, 29.59], [1.87, 2.45, 28.2]], "relaxed_positions_A": [[1.8, 4.51, 6.95], [4.04, 0.24, 8.23], [3.49, 2.79, 8.17], [2.46, 4.38, 8.56], [4.83, 1.75, 8.9], [0.97, 3.29, 9.18], [1.56, 0.81, 9.17], [4.11, 1.61, 10.59], [3.03, 4.22, 10.43], [1.52, 2.46, 11.79], [0.89, 5.07, 11.79], [0.01, 1.45, 12.31], [2.43, 4.06, 12.23], [3.29, 0.45, 12.75], [3.95, 3.06, 12.75], [1.76, 3.87, 14.04], [0.66, 1.27, 14.04], [3.95, 4.69, 15.32], [3.29, 2.08, 15.32], [2.41, 3.69, 15.8], [0.0, 1.09, 15.8], [0.88, 2.69, 16.28], [1.54, 0.09, 16.28], [4.17, 0.91, 17.57], [3.07, 3.51, 17.57], [1.54, 1.72, 18.85], [0.88, 4.32, 18.85], [0.0, 0.72, 19.33], [2.41, 3.33, 19.33], [3.29, 4.93, 19.81], [3.95, 2.33, 19.81], [1.76, 3.15, 21.1], [0.66, 0.54, 21.1], [3.95, 3.96, 22.38], [3.29, 1.36, 22.38], [2.41, 2.96, 22.86], [-0.0, 0.36, 22.86], [0.88, 1.96, 23.33], [1.53, 4.56, 23.33], [4.2, 0.19, 24.63], [3.05, 2.79, 24.62], [1.53, 1.03, 25.96], [0.88, 3.63, 25.96], [4.82, 0.03, 26.4], [2.42, 2.63, 26.4], [3.28, 4.25, 26.84], [3.96, 1.65, 26.84], [0.54, 5.06, 28.19], [0.44, 4.14, 49.03], [3.41, 2.96, 47.62], [3.62, 0.42, 47.64], [4.79, 4.19, 47.43], [2.42, 1.6, 47.1], [1.26, 0.26, 46.99], [1.06, 2.73, 46.98], [2.92, 1.63, 45.44], [4.4, 4.23, 45.58], [1.02, 0.58, 44.1], [1.39, 3.17, 44.1], [2.41, 1.7, 43.73], [4.82, 4.3, 43.81], [3.82, 2.81, 43.44], [3.42, 0.21, 43.45], [0.46, 4.41, 42.04], [1.95, 1.81, 42.03], [3.42, 3.39, 40.63], [3.82, 0.8, 40.63], [4.82, 4.51, 40.31], [2.41, 1.9, 40.31], [1.41, 0.41, 39.98], [1.01, 3.01, 39.99], [2.87, 2.01, 38.58], [4.37, 4.62, 38.57], [1.01, 0.99, 37.18], [1.4, 3.61, 37.17], [2.41, 2.11, 36.85], [4.82, 4.71, 36.85], [3.82, 3.22, 36.53], [3.42, 0.62, 36.53], [0.46, 4.82, 35.12], [1.95, 2.22, 35.12], [3.47, 3.72, 33.7], [3.77, 1.13, 33.71], [4.82, 4.88, 33.38], [2.41, 2.28, 33.38], [1.36, 0.83, 33.07], [1.05, 3.43, 33.07], [2.89, 2.33, 31.64], [4.35, 4.94, 31.65], [1.06, 1.23, 30.26], [1.35, 3.83, 30.26], [2.41, 2.4, 29.91], [0.0, 5.0, 29.92], [3.77, 3.56, 29.57], [3.48, 0.96, 29.57], [1.87, 2.46, 28.19]], "largest_force_eV_per_A": 0.071}, "notes_on_the_results": {"warnings": ["GaF₃'s bare levels, and so the dipole, are those of its partly filled plane, and may be far from a real surface's. So may the line-up, where the crystals hardly bond.", "AlF₃'s bare levels, and so the dipole, are those of its partly filled plane, and may be far from a real surface's. So may the line-up, where the crystals hardly bond.", "The calculated cell of GaF₃ differs in shape from its measured one by over 5%, so the fit and the strains may not be the real crystal's."]}, "run_times": ["structure search with the learned potential PET-MAD and D3 (96 atoms): 333 s on 16 vCPUs (AMD EPYC).", "r²SCAN+rVV10 potentials and edges of a bulk crystal in our DFT code, 2 runs (8 atoms): 7 to 9 s each on 16 vCPUs (AMD EPYC).", "HSE06 band edges of a bulk crystal in our DFT code, 2 runs (8 atoms): 10 to 15 s each on 16 vCPUs (Intel Xeon).", "r²SCAN+rVV10 relaxation of a slab in our DFT code, 3 runs (48 to 96 atoms): 29 to 208 s each on 16 vCPUs (AMD EPYC, Intel Xeon).", "r²SCAN+rVV10 single point of a slab in our DFT code, 3 runs (48 to 96 atoms): 28 to 84 s each on 16 vCPUs (AMD EPYC)."]}